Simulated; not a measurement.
{"formula": "MnFePtAl", "space_group": "F-43m", "property": "magnetocrystalline anisotropy and orbital moments", "method": {"name": "r²SCAN with spin–orbit coupling, by second variation with a local stand-in for r²SCAN's exchange–correlation kernel in the spins' response", "program": "dft", "known_error": "We haven't tested its orbital moments against measurements."}, "notes": ["Orbital moments are means over a site's atoms, within atomic spheres, in second variation, and positive where parallel to the atom's spin.", "The finest k-mesh has 256 points, with 125 empty bands and a smearing of 0.1 eV.", "The remaining notes are on the crystal's structure and ground state.", "r²SCAN puts the magnetic metals Cr, Fe and Co too low in energy beside many of their compounds, so one that has been made can seem unstable, most of all where that element is among its competing phases.", "r²SCAN can give a metal moments that are too large, or that the real one lacks, and can choose the wrong order."], "caution": "The crystal's structure or ground state is in some doubt; see the notes after the results.", "structure": {"cell": {"a": 6.022}, "sites": [["Mn", "4a", 0, 0, 0], ["Fe", "4c", 0.25, 0.25, 0.25], ["Pt", "4d", 0.75, 0.75, 0.75], ["Al", "4b", 0.5, 0.5, 0.5]], "relaxed_in": "r²SCAN", "starting_structure": "a calculated one from the Open Quantum Materials Database"}, "values": {"anisotropy_constant_MJ_per_m3": null, "spin_magnetisation_T": 0.86, "orbital_moments_μB": {"spins along a": {"Mn": 0.017, "Fe": 0.043, "Pt": 0.029, "Al": 0.003}}}, "ground_state": {"method": "r²SCAN", "program": "dft", "energy_above_hull_meV_per_atom": 109, "magnetic_order": "ferrimagnetic"}, "notes_on_the_results": {"notes": ["In the calculated order, spins are opposed in 1/4 of the Fe–Mn pairs at 2.61 Å. The real crystal's pattern can be another.", "Spin–orbit coupling is added to the collinear state by second variation. In r²SCAN the spin moments within atomic spheres are Mn 3.57 and −3.81; Fe 2.35; Pt 0.16; Al −0.08 μB.", "The crystal and its order are cubic, so to second order in the coupling no direction is favoured. The fourth-order constant that is left isn't calculated. In a metal it is usually some hundredths of a MJ/m³, but can be much more where an atom has a large orbital moment.", "The remaining notes are on the crystal's structure and ground state.", "In its magnetic order, a distortion shifts atoms by up to 0.07 Å, which is averaged out in the structure that is given."]}, "run_times": {"this_property": ["r²SCAN single point with force-theorem magnetic anisotropy (16 atoms, 256 k-points, spin-polarised): 55 s on 16 vCPUs (Intel Xeon)."]}}